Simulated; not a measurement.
{"formula": "AlTeI", "space_group": "C2/m", "property": "refractive index and optical absorption", "method": {"name": "r²SCAN with spin–orbit coupling, by independent particles, with the shift that would give HSE06's gap without the coupling, and without excitons, local fields or phonons", "program": "dft", "known_error": "In our tests it missed 15 measured gaps of compounds of Tl, Pb or Bi by 0.4 eV on average, mostly too low, and eight refractive indices were 4% too high."}, "notes": ["Each transition is smeared by 0.1 eV, which limits how well an onset is placed.", "Local fields would lower the index and the absorption most for light polarised perpendicular to its chains.", "The onsets share the error of HSE06's gap. In our tests on 150 semiconductors to which it gave 1 to 4 eV, HSE06 missed the measured gap by 0.3 eV on average, and was up to about 1 eV too narrow in ionic ones.", "The remaining notes are on the crystal's structure and ground state.", "The gap in r²SCAN+rVV10 is typically 20 to 30% too narrow, by our tests.", "With spin–orbit coupling a gap in r²SCAN+rVV10 is usually too narrow, so it needn't be nearer the real one than the gap without."], "caution": "The crystal's structure or ground state is in some doubt; see the notes after the results.", "structure": {"cell": {"a": 15.745, "b": 4.131, "c": 7.413, "beta": 116.35}, "sites": [["Al", "4i", 0.1798, 0, 0.0552], ["Te", "4i", 0.3686, 0, 0.1987], ["I", "4i", 0.1162, 0, 0.3092]], "relaxed_in": "r²SCAN+rVV10", "starting_structure": "a calculated one from the Open Quantum Materials Database"}, "values": {"refractive_index_at_long_wavelengths": 2.31, "electronic_permittivity": 5.32, "refractive_index_at_589_nm": 2.45, "refractive_index_at_589_nm_by_polarisation": {"at 57° from a": 2.36, "at 31° from c": 2.48, "along b": 2.5}, "birefringence_at_long_wavelengths": 0.116, "birefringence_at_589_nm": 0.145, "abbe_number": null, "onset_of_direct_absorption_at_1_per_μm_eV": 2.65, "onset_above_band_gap_eV": 0.49, "onset_of_direct_absorption_at_10_per_μm_eV": 3.78, "direct_absorption_at_589_nm_per_μm": 0, "efficiency_of_an_ideal_solar_cell_0.5_μm_thick_by_direct_absorption_percent": 7.3}, "ground_state": {"method": "r²SCAN+rVV10", "program": "dft", "energy_above_hull_meV_per_atom": 0, "magnetic_order": "none"}, "notes_on_the_results": {"notes": ["Every transition is moved up by 0.37 eV, which without the coupling would make the least direct gap 2.43 eV, as in HSE06. The coupling narrows r²SCAN's least direct gap by 0.26 eV, to 1.80 eV, which the shift makes 2.17 eV. It narrows r²SCAN's band gap by 0.26 eV, and the same change turns the 2.43 eV in HSE06 into 2.16 eV.", "Direct absorption that is under 1 per μm, but can still matter in a thick piece, begins at the least direct gap of 2.17 eV.", "Some polarisation reaches 1 per μm at 2.58 eV, and at 3.39 eV all of them do, a spread of 0.81 eV. The first polarisation lies along b and the last at 3° from a, 90° apart.", "Up to 9 eV, the mean ε₂, smoothed by 0.1 eV, has a peak of 10 at 6.1 eV.", "The mean index rises by 0.1404 from 656 to 486 nm, for an Abbe number of 10.3, which doesn't count, since the crystal absorbs at or near those wavelengths.", "Sunlight (AM1.5G) offers 11.3 mA/cm² above the band gap of 2.16 eV, of which a film 500 nm thick on a mirror, with no reflection at its front, absorbs 4.3. With only the radiative loss of a perfect absorber with that gap, a film's efficiency would be 7.3%.", "Without the coupling, by the same functional and shift, absorption would reach 1 per μm at 2.80 eV, which is 0.37 eV above its band gap of 2.43 eV; the spread between polarisations would be 0.86 eV; the index at 589 nm would be 2.44; a film's efficiency would be 5.9%.", "The remaining notes are on the crystal's structure and ground state.", "The crystal's relaxation moved far from the starting structure."]}, "run_times": {"this_property": ["r²SCAN single point, 2 runs (6 atoms): 5 s (48 k-points) and 8 s (200 k-points) on 4 vCPUs (AMD EPYC).", "r²SCAN single point with band energies, 2 runs (6 atoms, 48 k-points): 5 s (bands at 10 k-points) and 18 s (bands at 91 k-points) on 4 vCPUs.", "HSE06 single point with band energies (6 atoms, 48 k-points, bands at 3 k-points): 9 s on 16 vCPUs (AMD EPYC).", "r²SCAN+SOC single point with band energies (6 atoms, 48 k-points, with a search for the band edges over many further k-points): 12 s on 16 vCPUs (Intel Xeon).", "r²SCAN+SOC single point with independent-particle optics (6 atoms, 80 k-points, 2,160-point k-mesh for the optics, 148 bands): 2.5 min on 16 vCPUs (AMD EPYC).", "r²SCAN single point with independent-particle optics (6 atoms, 80 k-points, 2,160-point k-mesh for the optics, 74 bands): 33 s on 16 vCPUs (AMD EPYC).", "r²SCAN single point with independent-particle optics (6 atoms, 80 k-points, 74 bands, k·p interpolation between the k-points): 49 s on 4 vCPUs (Intel Xeon).", "Together these used 61 vCPU-minutes."]}}